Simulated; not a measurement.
{"formula": "ZnBeTe2", "space_group": "Pmn2_1", "property": "doping limits", "method": {"name": "r²SCAN+rVV10 supercells of the charged native defects, at one k-point, corrected for their size, and set against HSE06's band edges", "program": "VASP 6.6.1, with our DFT code for the band edges and the permittivity, and pydefect 0.10.1 for the correction", "known_error": "Where two crystals' limits differed by 0.75 eV or more, the one with the lower value had reached the higher measured carrier density in 26 of 26 p-type pairs, mostly against three oxides, and 36 of 47 n-type ones, and in wide gaps the limits can be too hopeful by 0.7 eV or more."}, "notes": ["The limits are from vacancies of Zn, Be and Te; interstitial Zn, Be and Te; the antisites Te on Zn, Te on Be, Zn on Te and Be on Te. Net charges are in brackets, with any spin. With its electrons paired, each is taken at its usual charges, or, if it has none, at growing charges of both signs, up to one that is too great for it, and beyond 4 only as far as its ions' full charges lead. Unpaired electrons are tried where one of those states has a level for them. A listed state needn't be the defect's stable one anywhere in the gap, and at a high charge may include carriers that the host traps beside it. The supercell has 48 atoms, and its images lie 10.2 Å apart. There, at one mean-value k-point, away from Γ, VASP relaxed 71 defect structures with PBEsol, and then, with r²SCAN+rVV10, each defect's best at each charge that it held. A relaxation stops, often at its first step in the second functional, once it is predicted to gain under 4 meV more in the first or 8 meV in the second, and that gain is counted. One that runs out of steps may have up to 50 meV left. The size correction (after Kumagai and Oba) uses a static permittivity of 9.2 to 9.4 by axis.", "A limit is the Fermi level at which the first of these native defects costs nothing, and says nothing of whether a dopant dissolves or is shallow.", "The remaining notes are on the crystal's structure and ground state.", "The gap in r²SCAN+rVV10 is typically 20 to 30% too narrow, by our tests.", "With spin–orbit coupling a gap in r²SCAN+rVV10 is usually too narrow, so it needn't be nearer the real one than the gap without."], "caution": "Some of these results are doubtful; see the notes after them.", "structure": {"cell": {"a": 4.134, "b": 8.298, "c": 5.859}, "sites": [["Zn", "2a", 0, 0.1342, 0], ["Be", "2a", 0, 0.6169, 0.0014], ["Te", "2a", 0, 0.3887, 0.2672], ["Te", "2a", 0, 0.8625, 0.229]], "relaxed_in": "r²SCAN+rVV10", "starting_structure": "a calculated one from the Alexandria database"}, "values": {"host_band_gap_eV": 2.63, "p_type_limit_above_valence_band_eV": -0.85, "n_type_limit_below_conduction_band_eV": 0.87, "growth_for_these_limits": "the best for each doping"}, "ground_state": {"method": "r²SCAN+rVV10", "program": "our DFT code", "energy_above_hull_meV_per_atom": 13, "magnetic_order": "none"}, "notes_on_the_results": {"notes": ["Aligned by the mean electrostatic potential, HSE06's valence-band top lies 0.27 eV below r²SCAN+rVV10's, and its conduction-band bottom 0.17 eV above r²SCAN+rVV10's, whose gap is 2.19 eV with the supercell's settings. These values leave out spin–orbit coupling, which narrows the ground state's gap by 0.25 eV. The chemical potentials are bounded by the crystal's competing phases, calculated in our DFT code with r²SCAN+rVV10 at 0 K. Any lower form of its own formula is ignored. These energies put the crystal 13 meV per atom above its competing phases of other formulas, which is within the functional's error, so it is taken as level with them, which narrows the chemical potentials' range or fixes them.", "p-type limit: −0.85 eV, counted from the valence-band top into the gap, and so inside the band. Only with the Fermi level there would Te on Zn (2+) and interstitial Zn (2+) cost nothing. This is with chemical potentials, counted from the elements at 0 K, of −1.05 eV for Zn, −0.91 eV for Be and −0.01 eV for Te, in equilibrium with solid BeTe from the Materials Project and solid ZnTe from the Materials Project.", "In that growth, with the Fermi level at the valence-band top, the formation energies, in the order in which the donors would pin it, are 1.71 eV for Te on Zn (2+), 1.71 eV for interstitial Zn (2+), 1.73 eV for Te on Be (2+), 1.77 eV for interstitial Be (2+), 2.30 eV for the Te vacancy (2+), 5.62 eV for Be on Te (4+), 5.80 eV for Zn on Te (4+), 5.34 eV for Be on Te (3+, spin 1/2), 1.89 eV for Te on Zn (+, spin 1/2), 3.87 eV for Zn on Te (2+), 1.99 eV for Te on Be (+, spin 1/2), 4.99 eV for Be on Te (2+), 2.91 eV for interstitial Zn (+, spin 1/2), 3.27 eV for interstitial Be (+, spin 1/2), 3.33 eV for the Te vacancy (+, spin 1/2), 4.19 eV for Zn on Te (+, spin 1/2) and 5.76 eV for Be on Te (+, spin 1/2). Where a defect costs more at a greater charge, by these energies it never takes that charge with the Fermi level in the gap. Te on Zn (2+) has 4 Te at 2.89 to 2.98 Å, where Zn had 4 Te at 2.62 Å.", "n-type limit: 0.87 eV, counted from the conduction-band bottom into the gap. With the Fermi level there, the Be vacancy (2−) costs nothing. This is with chemical potentials, counted from the elements at 0 K, of −0.15 eV for Zn, 0.00 eV for Be and −0.92 eV for Te, in equilibrium with elemental Be, solid BeTe from the Materials Project and solid ZnTe from the Materials Project.", "In that growth, with the Fermi level at the conduction-band bottom, the formation energies, in the order in which the acceptors would pin it, are −1.75 eV for the Be vacancy (2−), −1.72 eV for the Zn vacancy (2−), 0.46 eV for the Te vacancy (3−, spin 1/2), 0.53 eV for the Te vacancy (2−), 1.24 eV for Zn on Te (3−, spin 1/2), 1.86 eV for Be on Te (4−), 1.44 eV for Be on Te (3−, spin 1/2), 0.49 eV for the Be vacancy (−, spin 1/2), 2.11 eV for Zn on Te (4−), 0.54 eV for the Zn vacancy (−, spin 1/2), 1.12 eV for Zn on Te (2−), 1.55 eV for Be on Te (2−), 1.77 eV for the Te vacancy (−, spin 1/2), 1.81 eV for Zn on Te (−, spin 1/2), 3.70 eV for interstitial Te (2−), 2.56 eV for Be on Te (−, spin 1/2) and 4.12 eV for interstitial Te (−, spin 1/2). Where a defect costs more at a greater charge, by these energies it never takes that charge with the Fermi level in the gap. Around the Be vacancy (2−), its 4 nearest Te (at first 2.44 to 2.48 Å away) move about 0.05 Å inwards.", "HSE06 often falls short in a gap this wide. DD-RSH-CAM, a hybrid whose exact exchange follows the crystal's screening in r²SCAN, puts the band edges 2.9 eV apart, by our DFT code and without spin–orbit coupling. With its edges in place of HSE06's, the same defects would give a p-type limit of −0.76 eV and an n-type limit of 1.02 eV. In our tests on four oxides and nitrides, published n-type limits lay within about 0.2 eV of DD-RSH-CAM's, and three p-type ones between the two hybrids'.", "Te on Zn (4+), Te on Zn (3+), Te on Be (4+), Te on Be (3+) and Zn on Te (3+) are left out, since each doesn't hold that charge here, and takes electrons from the valence band or from distant atoms. Whether a defect holds a charge was tested only in PBEsol or r²SCAN, so a state that is left out might be held with the Fermi level between r²SCAN's band edge and HSE06's. The p-type limit lies beyond r²SCAN's own band edge, so such a state could pin the Fermi level sooner. A hole or an electron in a wide orbital that is made of a band's own states is taken to move with that band's edge from r²SCAN to HSE06. The formation energies above include that change, which is 0.27 eV for the Zn vacancy (−, spin 1/2), 0.27 eV for the Be vacancy (−, spin 1/2) and 0.33 eV for Zn on Te (4−). Far inside a band, a charge state that wasn't calculated can form first. So may one that the defect doesn't hold at the band's edge. Such a limit can therefore be too hopeful, by up to about 1 eV."]}, "run_times": {"this_property": ["Our DFT code, r²SCAN single point, 2 runs (8 atoms): 7 s (48 k-points) and 15 s (210 k-points) on 4 vCPUs (AMD EPYC).", "Our DFT code, r²SCAN single point with band energies, 2 runs (8 atoms, 48 k-points): 13 s (bands at 18 k-points) and 26 s (bands at 87 k-points) on 4 vCPUs (AMD EPYC).", "Our DFT code, HSE06 single point with band energies (8 atoms, 64 k-points, bands at 1 k-point): 46 s on 16 vCPUs (Intel Xeon).", "Our DFT code, r²SCAN single point with band energies (8 atoms, 108 k-points, bands at 4 k-points): 11 s on 4 vCPUs (Intel Xeon).", "Our DFT code, r²SCAN DFPT Γ-point phonons, permittivity and Born charges with their ground state (8 atoms, 80 k-points, 350-point k-mesh for the density and further k-points of its own for the field's response): 74 s on 16 vCPUs (Intel Xeon).", "pydefect, finite-size charge corrections, 105 runs: 1 to 3 s each on 4 vCPUs (AMD EPYC), summing to 3.6 min.", "Our DFT code, r²SCAN DFPT permittivity and Born charges with their ground state (8 atoms, 80 k-points, 350-point k-mesh for the density and further k-points of its own for the field's response): 47 s on 16 vCPUs (AMD EPYC).", "Our DFT code, RPA@r²SCAN dielectric matrix at one q-point with its ground state (8 atoms, 4 k-points, 838 empty bands, 150 eV screening cutoff): 28 s on 16 vCPUs (Intel Xeon).", "Our DFT code, DD-RSH-CAM single point (8 atoms, 64 k-points): 49 s on 16 vCPUs (Intel Xeon).", "Our DFT code, DD-RSH-CAM's screened stand-in single point with band energies (8 atoms, 64 k-points, bands at 1 k-point): 76 s on 16 vCPUs (Intel Xeon).", "Its runs, timed or not, include those on the perfect crystal, and any on an element, but not those behind its hull of competing phases."]}}